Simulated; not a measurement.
{"formula": "Hf2GaC", "space_group": "P6_3/mmc", "property": "vacancy", "of": {"defect": "Ga vacancy", "charge": 0}, "method": {"name": "r²SCAN supercell, relaxed in a fixed cell", "program": "dft", "known_error": "In 25 pure metals the vacancy's energy was 0.3 eV from the measured one on average and up to 1.1 eV off; no alloy or metallic compound was checked, and of magnetic compounds only two oxides, whose O vacancies were 0.3 and 0.9 eV too high."}, "notes": ["It is in a supercell of 72 atoms that repeats every 9.8 Å.", "Its cell was run without spin, so no moment was looked for.", "In the compound the chemical potential of Ga is at most its element's, and wherever it is lower, the vacancy costs less by as much.", "The values leave out spin–orbit coupling."], "caution": "Some of these results are doubtful; see the notes after them.", "structure": {"cell": {"a": 3.279, "c": 13.929}, "sites": [["Hf", "4f", "1/3", "2/3", 0.5894], ["Ga", "2c", "1/3", "2/3", 0.25], ["C", "2a", 0, 0, 0]], "relaxed_in": "r²SCAN", "starting_structure": "a calculated one, made by putting other elements into a structure from the Materials Project or the Crystallography Open Database and relaxing it with the learned potential PET-OMat"}, "values": {"formation_energy_with_its_atom_put_in_its_element_eV": 2.89, "the_same_with_no_atom_moved_eV": 3.05, "element_as": "α-Ga (space group Cmce)", "change_of_net_moment_muB": null}, "ground_state": {"method": "r²SCAN", "program": "dft", "energy_above_hull_meV_per_atom": 20, "magnetic_order": "none"}, "notes_on_the_results": {"notes": ["The energy with no atom moved is rough, since it adds the gain by relaxing as found on the relaxation's coarser k-points.", "Relaxing moves the nearest atoms: 6 Hf by under 0.01 Å; 6 Ga by 0.12 Å outwards.", "The final run's finer k-points raised the vacancy's energy by 0.11 eV, which is included. A learned potential (PET-OMat) gave DFT its first guess. It also pushed the atoms around this vacancy to look for other minima, and the lowest that it reached in that way led DFT to the same energy as another starting structure."]}, "run_times": {"this_property": ["The learned potential PET-OMat, relaxations of a supercell with a vacancy (71 atoms, 1 defect position): 28 s on 16 vCPUs (AMD EPYC).", "r²SCAN relaxation in a fixed cell, 2 runs (71 atoms, 18 k-points): 57 s (4 steps) and 3.1 min (9 steps) on 16 vCPUs (Intel Xeon).", "r²SCAN relaxation in a fixed cell (72 atoms, 18 k-points, 4 steps): 1.7 min on 4 vCPUs (AMD EPYC).", "r²SCAN single point, 3 runs: from 6 s (8 atoms, 162 k-points) to 1.7 min (71 atoms, 18 k-points) on 4 vCPUs, summing to 2.2 min.", "r²SCAN single point (71 atoms, 180 k-points): 97 s on 16 vCPUs (AMD EPYC).", "Together these used 1.9 vCPU-hours.", "Its runs, timed or not, include those on the perfect crystal, but not any shared ones behind its element's energy."]}}